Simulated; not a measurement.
{"series": "Cu through openings in monolayer 1H-TaS₂", "what_changes": "the opening", "about": "These values are gathered from the members' own records, and the series may have further members that aren't given here. A pair of members is compared in the methods that have both. The methods disagree on it if two put it in opposite orders, each by more than any stated margin, and it's otherwise too close to tell if one is within that margin. Signs are counted likewise. A percentage is null where the mean size is within the margin. Agreement between methods doesn't show that they're right.", "quantities": [{"quantity": "the barrier for one neutral atom to pass through, from where it lands on the upper face (0 where it falls into the opening; a low one can hide a deep trap, as it leaves out the energy to get away), in eV", "methods_and_checks": ["Plane-wave PAW DFT in our DFT code, on a neutral, free-standing sheet. r²SCAN+rVV10 (in TaS₂ and NbS₂, rev-vdW-DF2) relaxed the minima and paths, which the learned potential PET-MAD-S 1.6 proposed, and the other functionals are single points at its structures. The barriers are unchecked, as we found no measured one for a metal's passage through a known opening. Against related measurements, mostly on supported sheets or bulk crystals, r²SCAN+rVV10 missed two of our marks. Taking a top under the free atom's energy plus 0.3 eV as passable, it gave 4 of 5 reported outcomes (3 of them inferred with DFT's help), but not the only one that was blocked, Au at bilayer silica. For K on graphene it gave a binding 46% (0.46 eV) stronger, and a height just over 7% lower, than those on graphite, against marks of 25% and 7%. It met our marks on 6 bond lengths in graphene's holes (1.2% off on average; 4 are EXAFS fits of N-doped carbon powders) and on adatoms' sites and magnetism (5 of 6 right, but not Co's site). The search can miss a lower path or minimum. A second one, with other random starts and twice the effort, moved 5 of 58 random cases' barriers by over 0.1 eV: one down by 0.4 eV (53%), and four up by 8 to 14%. Another learned potential led DFT to a barrier over 0.1 eV lower in 2 of 27 (by 4 to 5%), and to such a deeper minimum in 1 of 28 (by 7% of its binding). Cells about twice as large moved 10 barriers by 0.05 eV on average (1.5% of their mean, but 45% of the smallest), and their binding energies by up to 7%, though the cases that depend most on the k-mesh weren't among them. In 4 cases VASP, on the same structures, differed by up to 0.02 eV in the barrier (at most 8%) and up to 0.13 eV in the binding energy (29% of that one)."], "members": [{"member": "O in place of one S of the upper face", "rev-vdW-DF2": 2.43, "r²SCAN+rVV10": 2.51, "RPBE": 2.58}, {"member": "no defect", "rev-vdW-DF2": 3.14, "r²SCAN+rVV10": 3.29, "RPBE": 3.27}, {"member": "one S vacancy in the upper face", "rev-vdW-DF2": 2.75, "r²SCAN+rVV10": 2.61, "RPBE": 2.77}, {"member": "one Ta vacancy", "note": "A trap lies on the path, out of which the atom has to climb about 0.8 eV in rev-vdW-DF2, more than the barrier from above. In rev-vdW-DF2 the opening holds the atom 2.0 eV more tightly than the perfect sheet does, so getting away costs more than passing.", "rev-vdW-DF2": 0.01, "r²SCAN+rVV10": 0.0, "RPBE": 0.02}, {"member": "two S vacancies, one in each face and as close as they can be", "rev-vdW-DF2": 0.9, "r²SCAN+rVV10": 0.89, "RPBE": 1.21}], "agreement": {"margin": 0.1, "all methods": {"on_each_member's_sign": {"agree": 4, "disagree": 0, "too_close_to_tell": 1}, "on_each_pair's_order": {"agree": 9, "disagree": 0, "too_close_to_tell": 1}}, "r²SCAN+rVV10 against rev-vdW-DF2": {"on_each_member's_sign": {"agree": 4, "disagree": 0, "too_close_to_tell": 1}, "on_each_pair's_order": {"agree": 9, "disagree": 0, "too_close_to_tell": 1}, "mean_difference": 0.014, "mean_absolute_difference_as_percent_of_the_mean_size": 4.2, "mean_absolute_difference_in_changes_between_members_as_percent_of_their_mean_size": 8.3}, "RPBE against rev-vdW-DF2": {"on_each_member's_sign": {"agree": 4, "disagree": 0, "too_close_to_tell": 1}, "on_each_pair's_order": {"agree": 10, "disagree": 0}, "mean_difference": 0.124, "mean_absolute_difference_as_percent_of_the_mean_size": 6.7, "mean_absolute_difference_in_changes_between_members_as_percent_of_their_mean_size": 9.0}}}, {"quantity": "the atom's binding energy in the deepest minimum that was found at the opening with the sheet's atoms in their places, from the free atom (positive where it binds), in eV", "methods_and_checks": ["Plane-wave PAW DFT in our DFT code, on a neutral, free-standing sheet. r²SCAN+rVV10 (in TaS₂ and NbS₂, rev-vdW-DF2) relaxed the minima and paths, which the learned potential PET-MAD-S 1.6 proposed, and the other functionals are single points at its structures. The barriers are unchecked, as we found no measured one for a metal's passage through a known opening. Against related measurements, mostly on supported sheets or bulk crystals, r²SCAN+rVV10 missed two of our marks. Taking a top under the free atom's energy plus 0.3 eV as passable, it gave 4 of 5 reported outcomes (3 of them inferred with DFT's help), but not the only one that was blocked, Au at bilayer silica. For K on graphene it gave a binding 46% (0.46 eV) stronger, and a height just over 7% lower, than those on graphite, against marks of 25% and 7%. It met our marks on 6 bond lengths in graphene's holes (1.2% off on average; 4 are EXAFS fits of N-doped carbon powders) and on adatoms' sites and magnetism (5 of 6 right, but not Co's site). The search can miss a lower path or minimum. A second one, with other random starts and twice the effort, moved 5 of 58 random cases' barriers by over 0.1 eV: one down by 0.4 eV (53%), and four up by 8 to 14%. Another learned potential led DFT to a barrier over 0.1 eV lower in 2 of 27 (by 4 to 5%), and to such a deeper minimum in 1 of 28 (by 7% of its binding). Cells about twice as large moved 10 barriers by 0.05 eV on average (1.5% of their mean, but 45% of the smallest), and their binding energies by up to 7%, though the cases that depend most on the k-mesh weren't among them. In 4 cases VASP, on the same structures, differed by up to 0.02 eV in the barrier (at most 8%) and up to 0.13 eV in the binding energy (29% of that one)."], "members": [{"member": "O in place of one S of the upper face", "rev-vdW-DF2": 3.09, "r²SCAN+rVV10": 3.41, "RPBE": 2.52}, {"member": "no defect", "rev-vdW-DF2": 3.06, "r²SCAN+rVV10": 3.24, "RPBE": 2.45}, {"member": "one S vacancy in the upper face", "rev-vdW-DF2": 3.07, "r²SCAN+rVV10": 3.28, "RPBE": 2.5}, {"member": "one Ta vacancy", "rev-vdW-DF2": 5.06, "r²SCAN+rVV10": 5.69, "RPBE": 4.48}, {"member": "two S vacancies, one in each face and as close as they can be", "rev-vdW-DF2": 3.47, "r²SCAN+rVV10": 3.9, "RPBE": 2.89}], "agreement": {"margin": 0.1, "all methods": {"on_each_member's_sign": {"agree": 5, "disagree": 0}, "on_each_pair's_order": {"agree": 7, "disagree": 0, "too_close_to_tell": 3}}, "r²SCAN+rVV10 against rev-vdW-DF2": {"on_each_member's_sign": {"agree": 5, "disagree": 0}, "on_each_pair's_order": {"agree": 7, "disagree": 0, "too_close_to_tell": 3}, "mean_difference": 0.354, "mean_absolute_difference_as_percent_of_the_mean_size": 10.0, "mean_absolute_difference_in_changes_between_members_as_percent_of_their_mean_size": 25.5}, "RPBE against rev-vdW-DF2": {"on_each_member's_sign": {"agree": 5, "disagree": 0}, "on_each_pair's_order": {"agree": 7, "disagree": 0, "too_close_to_tell": 3}, "mean_difference": -0.582, "mean_absolute_difference_as_percent_of_the_mean_size": 16.4, "mean_absolute_difference_in_changes_between_members_as_percent_of_their_mean_size": 2.0}}}]}